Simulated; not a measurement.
{"formula": "K2Ge3As3", "space_group": "Pnnm", "property": "spin–orbit splittings at the band edges", "method": {"name": "r²SCAN with spin–orbit coupling", "program": "dft", "known_error": "In our tests on 11 semiconductors with no atom heavier than tellurium, r²SCAN's split-off energies were typically 5% under the measured ones (in Carrier and Wei, arXiv:cond-mat/0403409), while its gaps are usually too narrow, and its spin splittings have had only one test against measurement (Sakano et al., arXiv:1205.3005)."}, "notes": ["The bands, and so the gap, were made self-consistent with spin–orbit coupling, with no atom moved.", "The crystal has an inversion, which with time reversal keeps every level twofold, so no band's spins are split.", "Coordinates of k are in the reciprocal axes of the conventional cell.", "The remaining notes are on the crystal's structure and ground state.", "The gap in r²SCAN+rVV10 is typically 20 to 30% too narrow, by our tests."], "values": {"r²SCAN_gap_without_the_coupling_eV": 1.45, "r²SCAN_gap_with_the_coupling_eV": 1.44, "valence_top_at": "near k = (0.33, 0, 0.06)", "conduction_bottom_at": "near k = (0, 0.01, 0.44)", "valence_spin_splitting_meV": 0, "valence_spin_splitting_coefficient_α_eV_Å": 0, "conduction_spin_splitting_meV": 0, "conduction_spin_splitting_coefficient_α_eV_Å": 0}, "structure": {"cell": {"a": 13.961, "b": 16.365, "c": 3.786}, "sites": [["K", "4g", 0.0933, 0.098, 0], ["K", "4g", 0.375, 0.2172, 0], ["Ge", "4g", 0.0796, 0.4686, 0], ["Ge", "4g", 0.2157, 0.8994, 0], ["Ge", "4g", 0.3236, 0.7764, 0], ["As", "4g", 0.0711, 0.3176, 0], ["As", "4g", 0.3268, 0.0179, 0], ["As", "4g", 0.3906, 0.4193, 0]], "relaxed_in": "r²SCAN+rVV10", "starting_structure": "a measured one from the Crystallography Open Database"}, "ground_state": {"method": "r²SCAN+rVV10", "program": "dft", "energy_above_hull_meV_per_atom": 0, "magnetic_order": "none"}, "notes_on_the_results": {"notes": ["Without the coupling, neither edge is a threefold level that lies clear of the other bands, so no split-off energy is given."]}, "run_times": {"this_property": ["r²SCAN single point (32 atoms, 12 k-points): 18 s on 4 vCPUs (AMD EPYC).", "r²SCAN single point (32 atoms, 60 k-points): 14 s on 16 vCPUs (AMD EPYC).", "r²SCAN single point with band energies, 3 runs (32 atoms, 12 k-points): from 16 s (bands at 12 k-points) to 70 s (bands at 82 k-points) on 16 vCPUs (AMD EPYC), summing to 2.2 min.", "r²SCAN+SOC single point with band energies (32 atoms, 12 k-points, with a search for the band edges over many further k-points): 84 s on 16 vCPUs (AMD EPYC).", "Together these used 62 vCPU-minutes."]}}